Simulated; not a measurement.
{"formula": "Sr2Cu4AlSi3", "space_group": "P-4m2", "property": "orbital make-up of the electronic states", "method": {"name": "r²SCAN, with Löwdin's projections of the states", "program": "our DFT code", "known_error": "In our tests on 61 crystals, our DFT code and VASP agreed within 0.05 eV on a centre and 1 point on a share nine times in ten, but another choice of orbitals often changes a share by 10 to 60% of itself, and typically moves a centre by 0.1 eV, or by 0.3 for an early metal's d and 0.7 for a metal's p."}, "notes": ["Our DFT code projects the states on free atoms' orbitals, made orthogonal by Löwdin's method, and our own script averages over energy, so counts and shares are approximate.", "A shell's centre is the mean energy of the middle 80% of its filled states, over all its element's atoms, and its marks are the means around their 10% and 90% points. Its count includes its share of the bonds, so a formally empty shell has one too.", "Energies are from the Fermi level, and states are counted down to −12 eV, or −17 for Al 3p and Si 3p. A shell may have gaps between its marks, so its centre is a mean and needn't be a level. Weight in a distant band can pull a mark far out, and the centre too.", "Densities of states are of both spins, and are converged to about 5%, except beside narrow peaks and in dips. Those at the Fermi level are averaged over about 0.1 eV, so beside a steep edge they take in its tail.", "The rest of the states lies in shells that aren't named, such as most elements' outer s, or in no orbital, as between the atoms. Most metals' empty p shells aren't projected on, so their neighbours' counts and shares take in part of that weight.", "The empty d shell of Sr is projected on for the shares, and not for the counts.", "The d shell of Sr is wide enough to take in part of the neighbours' states, so its weight at the Fermi level can be too high."], "structure": {"cell": {"a": 4.133, "c": 10.25}, "sites": [["Sr", "2g", 0, 0.5, 0.2426], ["Cu", "1a", 0, 0, 0], ["Cu", "1b", 0.5, 0.5, 0], ["Cu", "2g", 0, 0.5, 0.6338], ["Al", "1c", 0.5, 0.5, 0.5], ["Si", "1d", 0, 0, 0.5], ["Si", "2g", 0, 0.5, 0.8776]], "relaxed_in": "r²SCAN", "starting_structure": "a calculated one from the Alexandria database"}, "values": {"filled_shells": {"Cu 3d": {"electrons_per_atom": 9.7, "centre_eV": -3.52, "lower_mark_eV": -4.3, "upper_mark_eV": -2.5}, "Al 3p": {"electrons_per_atom": 2.5, "centre_eV": -3.07, "lower_mark_eV": -8.2, "upper_mark_eV": -0.4}, "Si 3p": {"electrons_per_atom": 3.5, "centre_eV": -2.75, "lower_mark_eV": -5.4, "upper_mark_eV": -0.5}}, "states_at_the_fermi_level_per_eV_per_atom": 0.39, "mean_states_per_eV_per_atom_in_ranges_from_the_fermi_level": {"−1.5 to 0 eV": 0.48, "−0.3 to 0 eV": 0.42, "0 to 0.3 eV": 0.35, "0 to 1.5 eV": 0.29}, "shares_at_the_fermi_level_percent": {"Si 3p": 40, "Sr 4d": 22, "Cu 3d": 14, "Al 3p": 11, "the rest": 14}, "states_at_the_fermi_level_per_eV_per_atom_of_its_element": {"Sr 4d": 0.44, "Cu 3d": 0.14, "Al 3p": 0.42, "Si 3p": 0.53}}, "ground_state": {"method": "r²SCAN", "program": "our DFT code", "energy_above_hull_meV_per_atom": 75, "magnetic_order": "none"}, "notes_on_the_results": {"notes": ["Within 1.5 eV of the Fermi level the density of states, per eV and atom and averaged over about 0.1 eV, is highest (0.60) at −1.15 eV. Within 1.5 eV of the Fermi level it is lowest (0.19) at +1.30 eV."]}, "run_times": {"this_property": ["Our DFT code, r²SCAN single point with density of states, 2 runs (10 atoms, 324 k-points, 1,792-point k-mesh for the density of states): 29 to 30 s each on 16 vCPUs (AMD EPYC).", "Of these, the runs added for the analysis of the shells (methods run: r²SCAN) used 8.0 vCPU-minutes.", "Of these, the runs added for the analysis of the Fermi level (methods run: r²SCAN) used 7.7 vCPU-minutes.", "A calculation may also rest on runs that weren't added for it."]}}